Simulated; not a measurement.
{"formula": "LiAlO2", "space_group": "P4_12_12", "property": "sound speeds, the Debye temperature, and rough estimates of the thermal conductivity", "method": {"name": "Christoffel's equation for sound, starting from the crystal as relaxed in LDA", "program": "dft", "run_in": "LDA", "by_quantity": ["Debye temperature, longitudinal speed of sound, transverse speed of sound: LDA, from the elastic constants"], "in_general": "The elastic constants, from strained cells in the ground state's own method, give the speeds and the Debye temperature. Cahill's model gives the conductivity of a glass, and Slack's formula a rough one for the crystal, with no scattering calculated and the anharmonicity guessed from Poisson's ratio. In our test on 51 measured crystals, with r²SCAN's elastic constants, Slack's was typically off by a factor of 2.6, either way. The ground state's own program gives the stresses. Our own scripts fit the elastic constants to them, and apply the published formulas."}, "values": {"longitudinal_sound_speed_of_a_polycrystal_in_km/s": 7.94, "shear_sound_speed_of_a_polycrystal_in_km/s": 4.32, "Debye_mean_of_the_sound_speeds_in_km/s": 4.79, "highest_sound_speed_in_any_direction_in_km/s": 8.38, "lowest_sound_speed_in_any_direction_in_km/s": 3.34, "acoustic_impedance_of_a_polycrystal_in_MRayl": 21.6, "Debye_temperature_from_the_elastic_constants_in_K": 661, "least_lattice_thermal_conductivity_at_300_K_by_Cahill's_model_in_W/(m_K)": 1.47, "lattice_thermal_conductivity_at_300_K_by_Slack's_formula_in_W/(m_K)": 5.8}, "structure": {"cell": {"a": 5.102, "c": 6.168}, "sites": [["Li", "4a", 0.186, 0.186, 0], ["Al", "4a", 0.8255, 0.8255, 0], ["O", "8b", 0.1679, 0.7944, 0.9808]], "relaxed_in": "LDA", "starting_structure": "a measured one from the Crystallography Open Database"}, "notes_on_the_results": {"notes": ["Sound, from the elastic constants by the DFT code's LDA: in a polycrystal 7.94 km/s lengthwise and 4.32 in shear, from a bulk modulus of 104 GPa, a shear modulus of 50.9 GPa and a density of 2.73 g/cm³. Its acoustic impedance is 21.6 MRayl.", "The three waves' speeds in km/s are 7.20, 4.91 and 4.73 along a; 8.26, 4.73 and 4.73 along c. Over all directions they range from 3.34 to 8.38.", "Debye temperature: 661 K, from a mean speed of 4.79 km/s, which is over the single crystal's directions and weights the slowest waves most.", "Cahill's model gives 1.47 W/(m K) at 300 K for the conductivity that its lattice would have as a glass, which is roughly the least that it could have.", "Slack's formula gives 5.8 W/(m K) at 300 K, for 16 atoms in the primitive cell and a Grüneisen parameter of 1.71, which is only guessed from Poisson's ratio, 0.29. No scattering of phonons was calculated."]}, "run_times": {"this_calculation": ["LDA relaxation in a fixed cell for the elastic constants, 2 runs (16 atoms, 108 k-points, 5 steps): 13 to 20 s each on 16 vCPUs (Intel Xeon).", "LDA relaxation in a fixed cell for the elastic constants, 3 runs (16 atoms, 108 k-points): from 7 s (3 steps) to 28 s (4 steps) on 4 vCPUs, summing to 47 s.", "Together these used 12 vCPU-minutes."]}}